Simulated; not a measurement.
{"formula": "In0.633Ga0.367N", "space_group": "P6_3mc", "property": "random alloy", "of": {"alloy": "In1-xGaxN", "x": 0.367}, "method": {"name": "r²SCAN on a special quasirandom cell of 120 atoms, at 0 K and without the entropy of mixing; the gap is HSE06's without spin–orbit coupling, self-consistent on one k-point, plus what a dense mesh adds in the end members, and with degenerate band edges averaged", "program": "The DFT code, and icet 4.0 for the arrangement", "known_error": "In our tests on 14 alloys of tetrahedral semiconductors, the gap (with spin–orbit coupling, where that was calculated) was on average 0.2 eV narrower than the measured one (mostly at low temperature); and two nitrides' bowing was on average 0.4 eV too small."}, "notes": ["The distances are means over each shared site's 4 nearest atoms.", "Our list of phases has no other structure of this formula, so none was compared."], "values": {"band_gap_eV": 1.35, "band_gap_with_spin_orbit_eV": 1.35, "gap_type": "direct", "valence_top_at": "Γ", "conduction_bottom_at": "Γ", "bowing_at_this_x_eV": 1.07, "end_members_gaps_in_this_structure_eV": {"InN": 0.67, "GaN": 3.2}, "mixing_energy_meV_per_atom": 40.0, "interaction_parameter_eV_per_shared_site": 0.344, "formation_energy_eV_per_atom": -0.263, "density_g_per_cm3": 6.7, "volume_Å3_per_atom": 13.92, "volume_above_vegards_law_percent": -0.2, "mean_nearest_neighbour_distances_Å": {"In–N": 2.15, "Ga–N": 1.98}}, "structure": {"cell": {"a": 3.411, "c": 5.523}, "sites": [[{"In": 0.633, "Ga": 0.367}, "2b", "1/3", "2/3", 0], ["N", "2b", "1/3", "2/3", 0.3785]], "relaxed_in": "r²SCAN", "starting_structure": "one between the relaxed InN and GaN, both begun in the structure of InN, which is a measured one from the Crystallography Open Database"}, "ground_state": {"method": "r²SCAN", "program": "dft", "energy_above_hull_meV_per_atom": 40}, "notes_on_the_results": {"notes": ["The structure is the supercell's average, in InN's symmetry, and the atoms lie up to 0.27 Å from its sites. A learned potential took the relaxation's first steps, and DFT finished it.", "The formation energy is relative to α-Ga, tetragonal In and N₂ molecules."]}, "run_times": {"this_property": ["r²SCAN single point, 7 runs (4 atoms): from 2 s (600 k-points, light settings) to 6 s (196 k-points, spin-polarised) on 4 vCPUs, summing to 28 s.", "r²SCAN relaxation, 2 runs (4 atoms): 2 s (245 k-points, 3 steps) and 13 s (847 k-points, 4 steps) on 4 vCPUs.", "r²SCAN relaxation, 2 runs: 10 s (4 atoms, 4,332 k-points, 2 steps) and 12 min (120 atoms, 2×2×2 k-mesh, 4 steps) on 16 vCPUs.", "r²SCAN single point with band energies, 6 runs (4 atoms): from 1 s (245 k-points, bands at 3 k-points) to 9 s (847 k-points, bands at 300 k-points) on 4 vCPUs, summing to 19 s.", "r²SCAN single point with band energies (120 atoms, 1 k-point, bands at 1 k-point): 63 s on 16 vCPUs (AMD EPYC).", "The learned potential PET-MAD, relaxations of the shaken end members, with the choice of their supercell (120 atoms): 82 s on 4 vCPUs (AMD EPYC).", "HSE06 single point with band energies, 4 runs (4 atoms, bands at 1 k-point): from 10 s (320 k-points) to 13 s (30 k-points) on 16 vCPUs (AMD EPYC), summing to 47 s.", "icet and the learned potential PET-MAD, search for a special quasirandom structure, and its relaxation to start DFT from (120 atoms): 45 s on 4 vCPUs (Intel Xeon).", "r²SCAN+SOC single point with band energies, 2 runs (4 atoms, 30 k-points, bands at 1 k-point): 5 to 6 s each on 4 vCPUs (AMD EPYC).", "HSE06 single point with unfolded bands (120 atoms, 1 k-point, bands at 1 k-point): 23 min on 16 vCPUs (Intel Xeon).", "Together these used 10 vCPU-hours.", "Its runs, timed or not, include those on its pure end members."]}}